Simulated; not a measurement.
{"formula": "KZnAs", "space_group": "P-6m2", "property": "lattice thermal conductivity", "of": {"temperature_K": 600}, "method": {"name": "the phonons' Boltzmann equation with three-phonon, four-phonon and isotope scattering, and wave-like tunnelling between branches, on forces from r²SCAN+rVV10", "program": "The DFT code, phono3py 4.13 and FourPhonon 1.3, with our own scripts for the force constants", "known_error": "In our tests near 300 K, some in PBEsol, crystals that were too anharmonic for this method or had imaginary modes came out at 0.3 to 4 times the measured value."}, "notes": ["The crystal is taken as perfectly ordered, and any mixing of its elements on one kind of site, as in a solid solution, would usually lower the conductivity, and greatly if their masses differ widely.", "Wavevectors q are in the reciprocal axes of the conventional cell.", "The remaining notes are on the crystal's structure and ground state.", "A real form can lie above another if it is made at high pressure or temperature. DFT can also misrank two forms, as r²SCAN puts rutile above anatase, and hcp Co above bcc."], "caution": "Some of these results are doubtful; see the notes after them.", "structure": {"cell": {"a": 4.185, "c": 5.116}, "sites": [["K", "1a", 0, 0, 0], ["Zn", "1d", "1/3", "2/3", 0.5], ["As", "1f", "2/3", "1/3", 0.5]], "relaxed_in": "r²SCAN+rVV10", "starting_structure": "a calculated one from the Materials Project"}, "values": {"conductivity_W_per_m_K": null}, "ground_state": {"method": "r²SCAN+rVV10", "program": "dft", "energy_above_hull_meV_per_atom": 10, "magnetic_order": "none"}, "notes_on_the_results": {"notes": ["The conductivity isn't settled, since in displacements as large as thermal motion's at 600 K the cubic forces are 31.3% of the harmonic ones, and we trust force constants of the lattice at rest only up to 30%. Its phonons' widths are on average 4.7% of their frequencies. The fitted force constants give no imaginary phonon.", "The solution itself came to 1.99 W/(m K), as a mean over directions. That and the figures below may be far off, and count as no values. In our tests, crystals that were too anharmonic mostly came out at 0.4 to 0.9 times their measured conductivities, but CuI at 4 times. The force constants were fitted to the forces in 96 randomly displaced supercells, with Born charges found by perturbation theory with r²SCAN.", "By direction, the solution came to 2.60 W/(m K) in the plane of a and b, and 0.75 along c.", "The heat capacity is 1.58 MJ/(m³ K). In displacements as large as classical thermal motion's, the cubic forces are 31% of the harmonic ones. The strongest bonds set that figure, which says little of a loosely held atom. Over all the modes, most of which carry little heat, the phonons' widths are on average 4.7% of their frequencies. Four-phonon collisions make 22% of the scattering of those that carry the heat.", "Half of the heat is carried by phonons below 67 cm⁻¹, and nine tenths below 146, in a spectrum that reaches 273. Half is carried by free paths of over 11 nm, in modes that hold 1.7% of the heat capacity. Half is carried by phonons that are faster than 2.7 km/s, and half by those that live longer than 3.9 ps. These medians follow whichever modes still carry the heat, so more scattering can raise them. Those figures are of the mean over directions. In the worst one, half of the heat is carried by modes that hold 0.59% of the heat capacity, and the carriers' velocities have a median component that way of 1.6 km/s, and their lifetimes a median of 4.2 ps. In the best, those are 1.1%, 2.2 km/s and 3.9 ps.", "By frequency, in steps of 20 cm⁻¹ from zero, the shares of the heat are 8, 18, 19, 21, 16, 4, 3, 3, 3 and 1%, with 4% above 200. By branch, counted from the lowest at each wavevector, the first 6 carry 10, 35, 37, 2, 2 and 3%, and the other 3 together 11%.", "These are the 8 modes with the largest shares of the heat on this mesh of 6,137 wavevectors, each with its number of equivalent wavevectors, its frequency, speed and lifetime, and their joint share: branch 3 at q = (1/19, 0, 0), ×6, 26 cm⁻¹, 5.4 km/s, 29 ps, 4.5%; branch 2 at q = (1/19, 0, 0), ×6, 15 cm⁻¹, 3.1 km/s, 62 ps, 3.2%; branch 3 at q = (1/19, 0, 1/17), ×12, 28 cm⁻¹, 5.1 km/s, 13 ps, 2.8%; branch 3 at q = (2/19, 1/19, 1/17), ×24, 67 cm⁻¹, 4.8 km/s, 6.3 ps, 1.8%; branch 3 at q = (1/19, 1/19, 1/17), ×12, 45 cm⁻¹, 5.0 km/s, 9.2 ps, 1.6%; branch 2 at q = (1/19, 0, 1/17), ×12, 17 cm⁻¹, 2.9 km/s, 22 ps, 1.6%; branch 3 at q = (2/19, 0, 1/17), ×12, 52 cm⁻¹, 5.1 km/s, 9.1 ps, 1.5%; branch 1 at q = (1/19, 0, 1/17), ×12, 16 cm⁻¹, 2.7 km/s, 22 ps, 1.4%. The modes nearest Γ also stand for the longer waves that the mesh misses, so their shares, and those of the lowest frequencies, depend on the mesh. The four-phonon rates are sampled at random, so the lifetime and share of a mode that is scattered mostly that way can be far off.", "It would be 34% higher without four-phonon scattering, 1% higher with one isotope of each element, and 2% lower by relaxation times, which treat every collision as resisting the flow. Tunnelling between modes gives 5% of it, or 0.09 W/(m K), which is left out of the shares of the heat above. Our own correction for the longest sound waves, which phono3py's mesh samples poorly, gives 7% of the conductivity. In grains of 100 nm, whose walls scatter every phonon, it is 1.62 W/(m K), or 81% as much. That includes 0.09 W/(m K) of tunnelling, which was calculated again with the walls' scattering added to the modes' widths. Of the heat in those grains, tunnelling aside, half is carried below 70 cm⁻¹ and nine tenths below 156, and the lowest three branches carry 79%. With tunnelling, the conductivity within such a grain is 2.13 W/(m K) along a, 2.13 along b and 0.61 along c. Tunnelling isn't calculated again for the mean values without four-phonon scattering and with one isotope of each element, but is held at 0.09 W/(m K).", "By the fitted force constants, the lowest optical mode at Γ is 101 cm⁻¹, moving the atoms mostly perpendicular to c, with 78% of its kinetic energy on K, 11% on Zn and 11% on As; and the lowest mode of the waves that double the cell, at A, is 46 cm⁻¹, moving the atoms mostly perpendicular to c, with 53% of its kinetic energy on As and 47% on Zn. A mode can be low because its atoms are heavy, so these shares needn't show which atom is held most loosely.", "At 600 K its phonons are strongly damped. Heat then also shifts their frequencies, which is left out, and can change the value by a third or more.", "A separate calculation of its harmonic spectrum, by frozen waves, found no imaginary mode at its own wavevectors.", "The remaining notes are on the crystal's structure and ground state.", "The crystal lies 10 meV per atom above another structure of this formula, a measured one (COD 7221178) in space group P6_3/mmc.", "At its size, the gap in r²SCAN+rVV10 is typically 20 to 40% too narrow, by our tests, and can be under half the real one."]}, "run_times": {"this_property": ["Drawing of randomly displaced supercells: 1 s on 4 vCPUs (AMD EPYC).", "r²SCAN+rVV10 single point, 48 runs: from 5 s (30 atoms, 2×2×2 k-mesh) to 23 s (30 atoms, 36 k-points) on 16 vCPUs (AMD EPYC), summing to 7.7 min.", "r²SCAN+rVV10 single point, 52 runs: from 9 s (18 atoms, 12 k-points) to 22 s (24 atoms, 12 k-points) on 4 vCPUs (AMD EPYC), summing to 13 min.", "r²SCAN DFPT permittivity and Born charges with their ground state (3 atoms, 384 k-points, 800-point k-mesh for the density and further k-points of its own for the field's response): 52 s on 4 vCPUs (AMD EPYC).", "phono3py and FourPhonon, phonon Boltzmann transport with three-phonon scattering and randomly sampled four-phonon processes, after a fit of force constants to given forces (3 atoms, 6,137 three-phonon q-points): 4.6 min on 16 vCPUs (AMD EPYC).", "Together these used 4.2 vCPU-hours."]}}